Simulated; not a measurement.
{"formula": "Y6Co2Bi", "space_group": "Immm", "property": "altermagnetism and spin splitting", "method": {"name": "r²SCAN", "program": "dft", "known_error": "Its classing of a given order agreed with a second analysis for all 137 antiferromagnets in our tests, so it is as sure as the calculated order and structure."}, "notes": ["The values leave out spin–orbit coupling.", "The remaining notes are on the crystal's structure and ground state.", "r²SCAN puts the magnetic metals Cr, Fe and Co too low in energy beside many of their compounds, so one that has been made can seem unstable, most of all where that element is among its competing phases.", "r²SCAN can give a metal moments that are too large, or that the real one lacks, and can choose the wrong order."], "structure": {"cell": {"a": 9.514, "b": 9.818, "c": 10.127}, "sites": [["Y", "8l", 0, 0.2925, 0.2373], ["Y", "8m", 0.1798, 0, 0.1738], ["Y", "8n", 0.2848, 0.3189, 0], ["Co", "4g", 0, 0.1604, 0], ["Co", "4i", 0, 0, 0.3909], ["Bi", "2b", 0, 0.5, 0.5], ["Bi", "2d", 0.5, 0, 0.5]], "relaxed_in": "r²SCAN", "starting_structure": "a calculated one from the Alexandria database"}, "values": {"is_altermagnet": false, "largest_spin_moment_within_a_sphere_μB": 1.25}, "ground_state": {"method": "r²SCAN", "program": "dft", "energy_above_hull_meV_per_atom": 59, "magnetic_order": "antiferromagnetic"}, "notes_on_the_results": {"notes": ["In the calculated order, spins are parallel out to 3.15 Å, and opposed in all of the Co1–Co2 pairs at 4.26 Å and in half at 5.91 Å. An element's sites are numbered as they come in the structure. The real crystal's pattern can be another.", "It isn't an altermagnet, since a translation takes one spin's atoms to the other's, which makes the two spins' bands the same at every k-point. None of the orders that were searched is one."]}}